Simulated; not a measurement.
{"material": "amorphous Ge₃₄S₃₇Te₂₉", "family": "selector and phase-change alloys", "design": {"base": "Te", "second": "Ge", "second_percent": 34, "third": "S", "third_percent": 37, "fourth": null, "fourth_percent": 0}, "nominal_atomic_percent": {"Ge": 34.0, "S": 37.0, "Te": 29.0}, "method": "One cell of this glass, which learned potentials quenched from the melt and DFT then relaxed. One cell's values scatter about the glass's. The melts were cooled under a load, which was chosen to bring six trial glasses near their measured densities. So fast a quench leaves more disorder than a real glass has, and the composition may really crystallise or unmix. VASP then calculated the cells in r²SCAN+rVV10 at one k-point, without spin. A cell counts as relaxed if no force is over 0.15 eV/Å. A learned potential proposes how the ions follow a strain or a field, and directions in which it slides are pinned. That can leave one cell's modulus a fifth too high. The moduli are Voigt's averages, an upper bound. Neighbours are counted within 0.4 Å of the sum of their covalent radii but not across four-membered rings, and their means are over the atoms. The mean bond length averages each kind of bond's median. The formation energy is from the elements' crystals and molecules, whose runs had their own cutoff and k-meshes, with no correction. The electrons' responses are plain r²SCAN's. The spectrum is of independent electrons on a finer mesh, with the empty bands raised by HSE06's shift. Tauc's line is fitted where α is 100,000 to 400,000 per cm. The index is at 1550 nm, from that spectrum alone. The index leaves out the defects' absorption, below the Tauc gap or under 0.25 eV in r²SCAN. A nearly gapless cell's index can be a fifth from the others'.", "check_against_measurements": {"summary": "Against measurements on chalcogenide films and glasses, this method's mean error, and its root-mean-square error in a change, were: density 3% low and 4% (32 cases, and 1 with no value); Young's modulus 14% low and 20% (32 cases); index 7% high and 11% (18 cases); dielectric constant κ 4% high and 24% (8 cases, and 2 with no value); Tauc gap 22% low and 29% (27 cases). Over amorphous materials of all sorts, they were 1% high and 2% for 50 bond lengths, and 1% high and 13% for 53 coordination numbers. Between like materials the Tauc gap did no better than predicting no change. There were too few cases to judge dielectric constant κ. No formation energy or thermal conductivity was compared.", "properties": {"density": {"bar": "met", "least_change_taken_as_resolved": "10%"}, "Young's modulus": {"bar": "missed, with an error in a change of 20%, against a bar of 13% and 44% for predicting no change", "least_change_taken_as_resolved": "22%"}, "refractive index": {"bar": "missed, with an error in a change of 11%, against a bar of 3.5% and 22% for predicting no change", "least_change_taken_as_resolved": "13%"}, "mean bond length": {"bar": "missed, with an error in a change of 2.7% among films, against a bar of 2% and 22% for predicting no change", "least_change_taken_as_resolved": "4%"}, "mean coordination number": {"bar": "missed, with an error in a change of 13% (15% among films), against a bar of 10% and 69% for predicting no change", "least_change_taken_as_resolved": "17%"}}, "failed": {"Tauc gap, between like materials": "an error in a change of 29%, against a bar of 9% and 24% for predicting no change"}}, "atoms_in_the_cell": {"Ge": 34, "S": 37, "Te": 29}, "density_g_per_cm3": 3.935, "youngs_modulus_gpa": 18.702, "mean_coordination": 2.68, "mean_bond_length_angstrom": 2.422, "formation_energy_ev_per_atom": -0.125, "static_dielectric_constant": 11.763, "refractive_index": 2.848, "tauc_gap_ev": 1.101, "bulk_modulus_gpa": 12.872, "shear_modulus_gpa": 7.434, "electronic_dielectric_constant": 7.616, "hse06_gap_between_levels_at_gamma_ev": 1.127, "failures": [], "structure_from_the_learned_potential": {"cubic_cell_side_angstrom": 14.421, "positions_angstrom": {"Ge": [[5.963, 11.258, 8.217], [3.003, 10.354, 6.713], [10.401, 2.866, 1.745], [5.925, 4.897, 11.353], [0.065, 1.649, 1.574], [3.145, 10.387, 9.974], [10.261, 3.087, 4.952], [5.024, 2.896, 8.588], [13.867, 8.283, 3.936], [3.766, 10.832, 3.414], [3.269, 5.332, 2.018], [10.5, 12.877, 11.111], [10.648, 11.404, 1.587], [8.374, 11.961, 12.222], [9.614, 10.437, 8.057], [12.265, 1.582, 2.76], [8.167, 2.725, 7.263], [2.751, 6.473, 11.365], [0.958, 12.209, 4.559], [1.043, 11.868, 10.018], [0.132, 10.502, 2.951], [6.9, 0.106, 9.291], [8.675, 4.317, 13.713], [1.197, 6.172, 5.007], [6.177, 6.636, 0.171], [2.662, 2.199, 2.875], [7.34, 10.024, 5.062], [10.46, 8.392, 4.809], [10.94, 9.655, 12.436], [10.553, 10.707, 4.031], [2.621, 3.748, 6.013], [0.098, 8.223, 11.031], [8.405, 1.449, 1.372], [12.281, 13.541, 5.07]], "S": [[4.312, 3.154, 1.77], [3.015, 8.855, 8.335], [0.949, 11.242, 6.597], [7.649, 12.728, 8.181], [5.135, 0.752, 8.051], [11.971, 11.638, 12.365], [14.389, 14.196, 4.802], [11.146, 14.089, 3.203], [5.293, 4.859, 13.496], [3.606, 9.189, 4.946], [5.056, 6.88, 2.033], [4.71, 6.399, 10.212], [1.856, 0.334, 1.942], [3.409, 5.627, 5.025], [12.401, 2.54, 4.805], [3.184, 1.833, 5.059], [9.913, 4.084, 6.905], [10.823, 3.928, 14.248], [12.388, 11.319, 5.168], [6.687, 9.434, 7.154], [0.85, 3.485, 2.594], [5.218, 2.849, 10.805], [0.689, 6.715, 2.914], [11.903, 7.264, 3.546], [4.218, 12.166, 7.228], [5.378, 10.699, 10.306], [8.53, 1.656, 9.168], [3.047, 12.791, 4.194], [2.998, 3.672, 8.205], [9.729, 4.39, 3.261], [0.484, 4.335, 6.052], [6.436, 4.128, 7.382], [0.971, 6.394, 10.011], [0.24, 7.891, 6.021], [8.26, 6.023, 0.694], [8.97, 11.61, 5.319], [7.468, 2.452, 14.016]], "Te": [[0.852, 12.514, 12.499], [11.29, 0.207, 7.186], [8.052, 7.743, 4.069], [0.852, 13.94, 8.367], [4.594, 12.698, 0.111], [13.218, 11.528, 0.988], [11.016, 8.221, 7.322], [12.599, 7.634, 12.669], [6.723, 14.091, 11.802], [9.754, 9.268, 0.334], [8.486, 5.185, 11.249], [6.634, 10.731, 14.266], [11.052, 0.778, 12.182], [9.037, 13.382, 0.442], [2.384, 4.861, 13.435], [0.354, 1.721, 9.923], [12.043, 2.185, 10.089], [5.917, 8.516, 12.807], [14.058, 4.465, 13.294], [6.209, 11.674, 3.445], [8.517, 1.0, 5.207], [13.786, 9.946, 9.276], [11.724, 12.335, 8.737], [2.412, 9.006, 12.202], [3.498, 13.53, 12.186], [9.024, 9.504, 10.652], [6.64, 1.89, 3.305], [2.228, 10.011, 1.495], [14.413, 1.753, 13.437]]}}, "structure_relaxed_by_dft": {"cubic_cell_side_angstrom": 14.587, "positions_angstrom": {"Ge": [[6.136, 11.36, 8.049], [2.994, 10.473, 6.727], [10.059, 2.887, 1.933], [5.84, 4.637, 11.525], [14.35, 1.906, 1.776], [3.5, 10.432, 9.969], [10.259, 3.349, 5.136], [4.929, 2.783, 8.735], [14.031, 8.57, 3.994], [3.64, 11.127, 3.424], [3.04, 5.563, 1.841], [10.747, 12.794, 11.048], [10.784, 11.451, 1.316], [8.538, 11.862, 12.265], [9.994, 10.294, 8.567], [12.095, 1.758, 2.9], [8.142, 2.877, 7.454], [2.874, 6.528, 11.592], [0.846, 12.454, 4.69], [1.412, 11.914, 10.17], [0.018, 10.828, 3.008], [7.058, 0.02, 9.285], [8.496, 4.154, 14.009], [1.188, 6.407, 5.131], [6.056, 6.555, 14.542], [2.43, 2.45, 2.992], [7.383, 10.26, 4.808], [10.509, 8.612, 4.59], [11.587, 9.636, 12.625], [10.568, 10.917, 3.78], [2.497, 3.911, 6.176], [0.495, 8.518, 11.36], [7.931, 1.371, 1.782], [12.246, 13.699, 5.1]], "S": [[4.147, 3.392, 1.922], [3.16, 8.923, 8.302], [0.945, 11.402, 6.706], [7.778, 12.886, 8.013], [5.285, 0.695, 8.049], [12.296, 11.732, 12.42], [14.372, 14.391, 5.053], [11.12, 14.33, 3.267], [5.112, 4.71, 13.633], [3.511, 9.399, 4.864], [4.719, 7.173, 1.586], [4.731, 6.171, 10.328], [1.614, 0.616, 1.999], [3.366, 5.783, 5.266], [12.341, 2.574, 5.008], [2.91, 1.986, 5.149], [9.85, 4.296, 7.126], [10.634, 3.805, 14.537], [12.386, 11.464, 5.011], [6.789, 9.586, 6.87], [0.626, 3.75, 2.727], [5.06, 2.612, 10.958], [0.801, 7.055, 3.013], [12.111, 7.502, 3.471], [4.268, 12.257, 7.238], [5.764, 10.637, 10.128], [8.64, 1.626, 9.233], [2.927, 13.075, 4.253], [2.855, 3.504, 8.348], [9.896, 4.655, 3.407], [0.38, 4.593, 6.173], [6.364, 4.2, 7.759], [1.025, 6.565, 10.335], [0.174, 8.127, 6.103], [7.994, 5.873, 0.802], [8.97, 11.862, 5.017], [7.337, 2.297, 14.344]], "Te": [[1.328, 12.24, 12.73], [10.989, 14.463, 7.208], [8.096, 7.995, 3.761], [1.532, 14.143, 8.838], [4.997, 12.485, 0.106], [13.35, 11.892, 0.992], [11.148, 8.36, 7.084], [13.737, 8.41, 13.564], [7.021, 14.165, 11.852], [10.118, 9.148, 0.21], [8.388, 4.945, 11.502], [7.013, 10.429, 14.448], [11.283, 0.649, 11.918], [9.37, 13.237, 0.007], [2.159, 4.954, 13.657], [0.939, 1.187, 10.936], [12.971, 1.871, 10.154], [6.379, 8.379, 12.697], [13.936, 5.026, 13.77], [6.078, 11.951, 3.348], [8.319, 1.455, 5.23], [14.234, 10.074, 9.486], [12.11, 12.383, 8.714], [2.926, 9.138, 12.296], [3.962, 13.265, 12.294], [10.751, 8.446, 10.502], [6.39, 2.778, 3.66], [2.117, 10.44, 1.463], [13.867, 2.275, 13.847]]}}, "run_times": ["melt and quench on a learned NEP in LAMMPS, and an anneal on PET-MAD-S 1.6, 6 runs (100 atoms): 1,130 to 1,155 s each on 4 vCPUs (AMD EPYC).", "r²SCAN+rVV10 relaxation in VASP, 6 runs (100 atoms): 350 to 1,947 s each on 16 vCPUs (AMD EPYC, Intel Xeon).", "r²SCAN response to a field in VASP, 4 runs (100 atoms): 1,207 to 4,208 s each on 16 vCPUs (AMD EPYC, Intel Xeon).", "r²SCAN+rVV10 force constants in VASP, 4 runs (100 atoms): 527 to 999 s each on 16 vCPUs (AMD EPYC, Intel Xeon).", "r²SCAN+rVV10 elastic constants in VASP, 6 runs (100 atoms): 911 to 1,810 s each on 16 vCPUs (AMD EPYC).", "HSE06 levels in VASP, 4 runs (100 atoms): 166 to 259 s each on 16 vCPUs (AMD EPYC, Intel Xeon).", "r²SCAN optical spectrum in VASP, 4 runs (100 atoms): 457 to 793 s each on 16 vCPUs (AMD EPYC, Intel Xeon)."]}